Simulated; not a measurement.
{"material": "ZrO2 with Ti on 6.25% of the cation sites, stress-free", "series": ["Fluorite oxides with 2 Ti on cation sites, in a cell of 32 formula units, stress-free: the host changes", "ZrO2 with 2 X on cation sites, in a cell of 32 formula units, stress-free: the element X changes", "ZrO2 with n Ti on cation sites, in a cell of 32 formula units, stress-free: the number n changes"], "method": "Plane-wave PAW DFT in our DFT code, with static nuclei, in a neutral periodic cell of 32 formula units, Zr30Ti2O64. Structures were searched with the learned potential PET-MAD, which also proposed the steps, and relaxed on r²SCAN+rVV10's forces at the k-point (¼, ¼, ¼). Values in r²SCAN, PBEsol and LDA are each relaxed again in that functional, on its own lattice, and HSE06's are single points on the r²SCAN+rVV10 structures. Energies, gaps and charges are taken on four k-points that include Γ, after a search for lower electronic states, which also tries spin in the main method, and in the others if the gap is narrow. A gap is between the last filled and the first empty level there, a defect's included. The smooth cutoff is centred at 570 eV, or 510 eV in HSE06. The cell's edges are free and its angles held. The polar phase's long axis is a, its polar and spacer layers alternate along b, and its polar axis is c. Space groups are those of the pure oxides. The starting state was tested for a plateau by relaxing its atoms further, towards 0.001 eV/Å, and then its cell if they moved, and any fall of over 0.5 meV per formula unit was kept. The reversed states and any minimum on a route weren't tested so. The cations are in one fixed quasi-random arrangement. Coordinations are Hoppe's effective ones, with their weighted bond lengths. The dopants' and vacancies' sites aren't searched again in the reversed state, so it can differ in energy. Uniform reversal is a climbing elastic band on which the rows of anions along c are held in step, as is the ions' net shift along a and b. The atoms are otherwise free. A barrier is its top over the starting state. That top wasn't tested for a second unstable direction, so a lower way may lie beside it. The polarisation is half the charge that a reversal moves along c, by Berry phases. Those phases, and the images' and the reversed state's energies, are at (¼, ¼, ¼). The steepest slope is the field along c at which the band's own path would run downhill throughout. Nothing is relaxed in a field, so it only estimates the intrinsic coercive field. Real films switch by nuclei and moving walls, at lower fields. The free path holds no atoms, and its barrier depends on the cell's size. It was searched with PET-MAD, on which its way between the saddles rests. The other methods have only the saddle that is highest in the main one.", "known_errors": ["The checks against measurements give mean differences, for r²SCAN+rVV10 unless another method is named. Our marks were set beforehand. A value's is in brackets, and changes between compositions or stresses have to be within 50% of their size, with 80% going the right way.", "The polarisation by the tetragonal route, against spontaneous ones inferred from Y-doped HfO2 films: 12% off on 3 values (mark 20%). This met our marks.", "That polarisation, against √3 times the remanent one of (111) HfO2 films with Ce, Y or Zr: 2.1 times as large on 5 values (mark 20%); the changes are 46% off; 2 of 2 go the right way. This missed our marks. A remanent value counts only the part of a film that is polar and switches.", "The steepest slope of a uniform reversal's energy against its polarisation, on the route where it's least, against the coercive fields along c of (111) HfO2 films with Ce, Y or Zr: 7.7 times as large on 5 values (mark 50%). This missed our marks. Films switch by nuclei and moving walls.", "Barriers have no measured values. Other dopants weren't checked, nor the effects of vacancies or strain.", "VASP's r²SCAN+rVV10 differs by 4% on 22 barriers (of 74 meV per formula unit on average).", "In undoped crystals, on 24 barriers (of 106 meV per formula unit on average), the differences from the RPA are 5% for r²SCAN+rVV10, 7% for r²SCAN, 5% for PBEsol, 9% for LDA and 12% for HSE06.", "The free path is searched twice, the second time harder, and the lower sound one is kept. ", "Our DFT code warns that the Berry phases' mesh is coarse, but 2×2×4 k-points changed 15 polarisations by 0.3% at most.", "Another quasi-random arrangement of the dopants changed 48 uniform barriers by 11% on average, and 37 meV per formula unit at most."], "doubts": ["Some of these results are doubtful; see the notes after them."], "starting_state": {"r²SCAN+rVV10": {"a_b_c_A": [5.264, 5.04, 5.068], "volume_per_cation_site_A3": 33.62, "by_element": {"Ti": {"coordination": 5.7, "bond_A": 2.005, "bader_charge_e": 2.35}, "Zr": {"coordination": 6.7, "bond_A": 2.143, "bader_charge_e": 2.69}, "O": {"coordination": 3.4, "bond_A": 2.131, "bader_charge_e": -1.33}}, "mean_anion_shifts_from_fluorite_A": {"tetragonal_along_a": 0.365, "polar_along_c": 0.279, "antipolar_along_c": 0.277}}, "gap_eV": {"r²SCAN+rVV10": 3.42, "HSE06": 4.69}}, "uniform_reversal": {"by the tetragonal structure": {"motion": "The threefold oxygens go back through their fluorite sites, and the same layers end polar.", "barrier_meV_per_formula_unit": {"r²SCAN+rVV10": 37.7, "r²SCAN": 36.2, "PBEsol": 37.9, "LDA": 38.3, "HSE06": 35.2}, "polarisation_uC_per_cm2": {"r²SCAN+rVV10": 52.8, "r²SCAN": 49.4, "PBEsol": 53.9, "LDA": 56.8}, "steepest_slope_as_a_field_there_and_back_MV_per_cm": {"r²SCAN+rVV10": [8.4, 10.0], "r²SCAN": [7.6, 10.0], "PBEsol": [8.6, 10.0], "LDA": [9.8, 10.6]}, "reversed_state's_energy_meV_per_formula_unit": {"r²SCAN+rVV10": 2.6, "r²SCAN": 2.9, "PBEsol": 2.4, "LDA": 2.4}, "r²SCAN+rVV10": {"tetragonal_minimum": "yes", "anions'_mean_travel_against_the_cations_A": 0.562, "effective_charge_of_an_anion_over_that_travel_e": -1.97, "images": {"charge_switched_uC_per_cm2": [0.0, 7.8, 14.9, 21.9, 28.4, 39.7, 52.3, 66.1, 78.5, 83.9, 90.5, 97.7, 105.5], "energy_meV_per_formula_unit": [0.0, 5.5, 17.5, 27.9, 31.3, 24.5, 17.7, 27.4, 37.8, 35.0, 23.9, 9.5, 2.6], "largest_force_left_eV_per_A": 0.04}}, "top": {"r²SCAN+rVV10": {"a_b_c_A": [5.246, 5.073, 5.079], "volume_per_cation_site_A3": 33.79, "by_element": {"Ti": {"coordination": 4.5, "bond_A": 1.929, "bader_charge_e": 2.34}, "Zr": {"coordination": 6.3, "bond_A": 2.133, "bader_charge_e": 2.69}, "O": {"coordination": 3.1, "bond_A": 2.117, "bader_charge_e": -1.34}}, "mean_anion_shifts_from_fluorite_A": {"tetragonal_along_a": 0.325, "polar_along_c": -0.133, "antipolar_along_c": -0.1}}, "gap_eV": {"r²SCAN+rVV10": 3.56, "HSE06": 4.83}}}, "with the layers changing roles": {"motion": "The spacer layers turn polar as the polar ones turn into spacers. Halfway is the Pbcn structure, or the tetragonal one where the antipolar shift vanishes.", "barrier_meV_per_formula_unit": {"r²SCAN+rVV10": 83.7, "r²SCAN": 55.3, "PBEsol": 85.2, "HSE06": 35.4}, "HSE06_along_the_band": {"about": "The r²SCAN+rVV10 top is image 6, where the start is 0. HSE06 was run on each inner image whose r²SCAN+rVV10 energy over the start is positive and exceeds 80% of HSE06's at that top, and its highest counts as its top. Its own path wasn't relaxed.", "energy_by_image_meV_per_formula_unit": {"2": 19.2, "3": 34.7, "4": 35.2, "5": 26.0, "6": 20.5, "7": 26.5, "8": 35.4, "9": 34.7, "10": 19.2}}, "another_way": "In r²SCAN+rVV10 this band keeps an antipolar shift halfway, as the Pbcn structure does. A second band to the same state, begun by the tetragonal structure, has a barrier of 36.4 meV per formula unit. So this route's other values aren't for the lowest way to that state.", "polarisation_uC_per_cm2": {"r²SCAN+rVV10": 52.4, "r²SCAN": 48.9, "PBEsol": 53.7, "LDA": 56.7}, "steepest_slope_as_a_field_there_and_back_MV_per_cm": {"r²SCAN+rVV10": [13.3, 13.3], "r²SCAN": [10.2, 10.2], "PBEsol": [13.4, 13.3]}, "reversed_state's_energy_meV_per_formula_unit": {"r²SCAN+rVV10": 0.0, "r²SCAN": 0.0, "PBEsol": 0.0, "LDA": 0.0}, "no_field": "In LDA the band takes another way, or is too irregular for one.", "antipolar_shift_near_halfway_A": {"r²SCAN+rVV10": 0.35, "r²SCAN": 0.37, "PBEsol": 0.35, "LDA": 0.01}, "r²SCAN+rVV10": {"anions'_mean_travel_against_the_cations_A": 0.559, "effective_charge_of_an_anion_over_that_travel_e": -1.97, "images": {"charge_switched_uC_per_cm2": [0.0, 10.5, 22.4, 33.4, 42.9, 51.5, 52.4, 53.6, 62.0, 71.4, 82.4, 94.5, 104.9], "energy_meV_per_formula_unit": [0.0, 10.0, 37.8, 67.0, 81.7, 83.7, 83.9, 83.7, 81.6, 66.9, 37.8, 10.0, 0.0], "largest_force_left_eV_per_A": 0.03}}, "top": {"r²SCAN+rVV10": {"a_b_c_A": [5.642, 4.984, 5.175], "volume_per_cation_site_A3": 36.38, "by_element": {"Ti": {"coordination": 5.5, "bond_A": 1.964, "bader_charge_e": 2.38}, "Zr": {"coordination": 5.7, "bond_A": 2.094, "bader_charge_e": 2.7}, "O": {"coordination": 2.8, "bond_A": 2.083, "bader_charge_e": -1.34}}, "mean_anion_shifts_from_fluorite_A": {"tetragonal_along_a": 0.551, "polar_along_c": 0.0, "antipolar_along_c": 0.354}}, "gap_eV": {"r²SCAN+rVV10": 3.95, "HSE06": 5.25}}}, "across the cation planes": {"motion": "The threefold oxygens go on through a plane of cations, by the Pbcm structure. That moves charge the opposite way to the other two routes.", "barrier_meV_per_formula_unit": {"r²SCAN+rVV10": 117.3, "r²SCAN": 131.1, "PBEsol": 121.5, "LDA": 117.1, "HSE06": 150.4}, "polarisation_uC_per_cm2": {"r²SCAN+rVV10": 68.3, "r²SCAN": 71.0, "PBEsol": 67.7, "LDA": 66.6}, "steepest_slope_as_a_field_there_and_back_MV_per_cm": {"r²SCAN+rVV10": [12.6, 12.6], "r²SCAN": [13.4, 13.3], "PBEsol": [13.4, 13.3], "LDA": [13.7, 13.7]}, "reversed_state's_energy_meV_per_formula_unit": {"r²SCAN+rVV10": 0.1, "r²SCAN": 0.1, "PBEsol": 0.1, "LDA": 0.1}, "r²SCAN+rVV10": {"anions'_mean_travel_against_the_cations_A": 0.708, "effective_charge_of_an_anion_over_that_travel_e": -2.02, "images": {"charge_switched_uC_per_cm2": [0.0, 9.4, 20.7, 34.5, 50.8, 68.2, 85.8, 102.1, 115.9, 127.3, 136.6], "energy_meV_per_formula_unit": [0.0, 7.6, 32.3, 68.6, 102.7, 117.3, 102.6, 68.7, 32.4, 7.7, 0.1], "largest_force_left_eV_per_A": 0.03}}, "top": {"r²SCAN+rVV10": {"a_b_c_A": [5.278, 4.981, 4.985], "volume_per_cation_site_A3": 32.77, "by_element": {"Ti": {"coordination": 5.5, "bond_A": 1.979, "bader_charge_e": 2.34}, "Zr": {"coordination": 6.2, "bond_A": 2.128, "bader_charge_e": 2.68}, "O": {"coordination": 3.0, "bond_A": 2.102, "bader_charge_e": -1.33}}, "mean_anion_shifts_from_fluorite_A": {"tetragonal_along_a": 0.367, "polar_along_c": 0.623, "antipolar_along_c": 0.623}}, "gap_eV": {"r²SCAN+rVV10": 3.57, "HSE06": 4.78}}}}, "easiest_uniform_route": {"r²SCAN+rVV10": "with the layers changing roles or by the tetragonal structure (within 2 meV)", "note": "r²SCAN+rVV10 counts the second band with the layers changing roles. The other methods have only the first bands."}, "lowest_free_path_found": {"search": "PET-MAD relaxed 14 paths, towards 3 reversed states. The one that was kept, by its r²SCAN+rVV10 top, began as the route with the layers changing roles, taken as a moving front. It has 1 high summit in PET-MAD, of which r²SCAN+rVV10 refined 1. No path began from the second, lower band with the layers changing roles, which might have led to a lower one.", "barrier_meV_per_formula_unit": {"r²SCAN+rVV10": 28.7, "r²SCAN": 26.1, "PBEsol": 30.2, "LDA": 30.6, "HSE06": 24.6}, "r²SCAN+rVV10": {"barrier_eV_per_cell": 0.92, "barrier_over_the_lowest_uniform_one": 0.79, "rows_of_oxygen_at_the_top": {"under a fifth of the way": 7, "on their way": 8, "over four fifths of the way": 1}}, "top": {"r²SCAN+rVV10": {"a_b_c_A": [5.253, 5.07, 5.082], "volume_per_cation_site_A3": 33.83, "by_element": {"Ti": {"coordination": 4.8, "bond_A": 1.929, "bader_charge_e": 2.35}, "Zr": {"coordination": 6.3, "bond_A": 2.133, "bader_charge_e": 2.69}, "O": {"coordination": 3.1, "bond_A": 2.117, "bader_charge_e": -1.34}}, "mean_anion_shifts_from_fluorite_A": {"tetragonal_along_a": 0.328, "polar_along_c": 0.117, "antipolar_along_c": 0.112}}, "gap_eV": {"r²SCAN+rVV10": 3.67, "HSE06": 4.95}}}, "changes": {"from": "ZrO2, stress-free", "the barrier to uniform reversal by the tetragonal structure, in meV per formula unit": {"r²SCAN+rVV10": -4.5, "r²SCAN": -4.6, "PBEsol": -3.6, "LDA": -0.7, "HSE06": -5.9, "methods_agree_on_the_sign": "too close to tell"}, "the barrier to uniform reversal with the layers changing roles, in meV per formula unit": {"r²SCAN+rVV10": -25.4, "r²SCAN": -23.9, "PBEsol": -22.8, "HSE06": -24.1, "methods_agree_on_the_sign": "yes among these, but there is no value in LDA", "note": "The other case's record lists a doubt on this."}, "the barrier to uniform reversal across the cation planes, in meV per formula unit": {"r²SCAN+rVV10": -11.8, "r²SCAN": -11.3, "PBEsol": -13.3, "LDA": -13.6, "HSE06": -13.4, "methods_agree_on_the_sign": "yes"}, "the barrier on the lowest free path found, in meV per formula unit": {"r²SCAN+rVV10": -13.5, "r²SCAN": -14.7, "PBEsol": -11.4, "LDA": -7.7, "HSE06": -16.3, "methods_agree_on_the_sign": "yes", "note": "The two paths lead to different reversed states, by different routes, which the methods can rank differently. The two paths differ in kind, as only one has its rows in step at its top."}, "the polarisation that reverses by the tetragonal structure, in μC/cm²": {"r²SCAN+rVV10": -0.9, "r²SCAN": -2.3, "PBEsol": -0.6, "LDA": 0.4, "methods_agree_on_the_sign": "no"}, "the polarisation that reverses across the cation planes, in μC/cm²": {"r²SCAN+rVV10": 1.8, "r²SCAN": 3.2, "PBEsol": 1.5, "LDA": 0.5, "methods_agree_on_the_sign": "yes"}}, "r²SCAN+rVV10_structure_at_the_top_by_the_tetragonal_structure": {"cell_A": [[10.492, 0.0, 0.0], [0.0, 10.145, 0.0], [0.0, 0.0, 10.158]], "fractional_positions": {"Ti": "0.9949 0.9988 0.0300; 0.2580 0.5016 0.2791", "Zr": "0.9962 0.0055 0.5248; 0.0024 0.2453 0.2691; 0.0080 0.2414 0.7805; 0.9920 0.5012 0.0272; 0.9929 0.5050 0.5266; 0.0035 0.7504 0.2762; 0.0100 0.7502 0.7796; 0.2585 0.0077 0.2769; 0.2573 0.0007 0.7774; 0.2440 0.2492 0.0314; 0.2431 0.2520 0.5266; 0.2538 0.5022 0.7786; 0.2452 0.7422 0.0293; 0.2408 0.7466 0.5226; 0.4909 0.0060 0.0278; 0.4910 0.0032 0.5286; 0.5086 0.2484 0.2807; 0.5040 0.2494 0.7775; 0.4938 0.5064 0.0265; 0.4925 0.5023 0.5258; 0.5075 0.7464 0.2764; 0.5078 0.7463 0.7744; 0.7555 0.0002 0.2746; 0.7578 0.0059 0.7772; 0.7398 0.2464 0.0231; 0.7432 0.2453 0.5269; 0.7580 0.5028 0.2777; 0.7599 0.5066 0.7764; 0.7440 0.7479 0.0283; 0.7452 0.7497 0.5292", "O": "0.1473 0.1182 0.1530; 0.1036 0.1296 0.4023; 0.1472 0.1201 0.6530; 0.0966 0.1039 0.9076; 0.0833 0.3545 0.1207; 0.1667 0.3785 0.3744; 0.0868 0.3610 0.6275; 0.1625 0.3524 0.8758; 0.1531 0.6138 0.1629; 0.0964 0.6318 0.4089; 0.1470 0.6193 0.6539; 0.1054 0.6137 0.9059; 0.0828 0.8628 0.1156; 0.1581 0.8692 0.3748; 0.0884 0.8622 0.6261; 0.1735 0.8468 0.8680; 0.3964 0.1402 0.1501; 0.3542 0.1326 0.4020; 0.3955 0.1347 0.6503; 0.3498 0.1311 0.9020; 0.3292 0.4010 0.1404; 0.4096 0.3852 0.3851; 0.3390 0.3888 0.6366; 0.4076 0.3840 0.8905; 0.4010 0.6444 0.1386; 0.3456 0.6263 0.3878; 0.3959 0.6373 0.6406; 0.3552 0.6323 0.8939; 0.3340 0.8956 0.1260; 0.4102 0.8845 0.3813; 0.3369 0.8911 0.6269; 0.4192 0.8914 0.8769; 0.6473 0.1180 0.1492; 0.6032 0.1153 0.4000; 0.6460 0.1165 0.6500; 0.6012 0.1190 0.8998; 0.5833 0.3611 0.1285; 0.6631 0.3599 0.3781; 0.5852 0.3586 0.6268; 0.6608 0.3642 0.8776; 0.6482 0.6167 0.1487; 0.6009 0.6152 0.3977; 0.6468 0.6175 0.6483; 0.6050 0.6180 0.8982; 0.5890 0.8644 0.1306; 0.6621 0.8594 0.3794; 0.5894 0.8617 0.6286; 0.6687 0.8607 0.8785; 0.9016 0.1215 0.1378; 0.8523 0.1364 0.3897; 0.8969 0.1358 0.6421; 0.8501 0.1444 0.8888; 0.8370 0.3815 0.1317; 0.9163 0.3921 0.3757; 0.8335 0.3933 0.6245; 0.9142 0.3946 0.8748; 0.8981 0.6279 0.1512; 0.8505 0.6348 0.3990; 0.8978 0.6346 0.6510; 0.8565 0.6394 0.8993; 0.8422 0.8810 0.1372; 0.9091 0.8891 0.3858; 0.8424 0.8874 0.6382; 0.9228 0.8998 0.8903"}}, "notes_on_the_results": {"doubts": ["In LDA the band with the layers changing roles settled on another way than in r²SCAN+rVV10, so its top (37.1 meV per formula unit) isn't counted as this route's barrier.", "In r²SCAN+rVV10 the band with the layers changing roles turns sharply at its highest image, which thus wasn't climbing when the band ended. So that barrier is only that image's height, and may be no saddle's.", "The free path's top lies at 2.16 eV a cell in PET-MAD and 0.92 in r²SCAN+rVV10, where an atom has moved 0.48 Å from the path. So the search is a poor guide here, and it wasn't tested that this saddle still joins the two states."]}, "run_times": ["tighter r²SCAN+rVV10 relaxations of the phases in our DFT code, 12 runs (96 atoms): 37 to 93 s each on 8 vCPUs (AMD EPYC, Intel Xeon).", "one route's r²SCAN+rVV10 relaxations and elastic bands in our DFT code, with starts and steps from PET-MAD, 3 runs (96 atoms): 697 to 1,002 s each on 4 vCPUs (AMD EPYC).", "a search for paths with PET-MAD, and its r²SCAN+rVV10 saddles in our DFT code (96 atoms): 794 s on 8 vCPUs (AMD EPYC).", "a search for paths with PET-MAD, and its r²SCAN+rVV10 saddles in our DFT code (96 atoms): 914 s on 16 vCPUs (AMD EPYC).", "r²SCAN+rVV10 single points in our DFT code, with a search for lower electronic states and Bader charges (96 atoms): 495 s on 16 vCPUs (AMD EPYC).", "the phases, bands and saddle relaxed again in r²SCAN, in our DFT code, with steps from PET-MAD (96 atoms): 1,281 s on 8 vCPUs (AMD EPYC).", "tighter r²SCAN relaxations of the phases in our DFT code (96 atoms): 182 s on 8 vCPUs (AMD EPYC).", "r²SCAN single points in our DFT code, with a search for lower electronic states (96 atoms): 237 s on 16 vCPUs (AMD EPYC).", "the phases, bands and saddle relaxed again in PBEsol, in our DFT code, with steps from PET-MAD (96 atoms): 631 s on 8 vCPUs (AMD EPYC).", "tighter PBEsol relaxations of the phases in our DFT code (96 atoms): 115 s on 8 vCPUs (AMD EPYC).", "PBEsol single points in our DFT code, with a search for lower electronic states (96 atoms): 55 s on 16 vCPUs (AMD EPYC).", "the phases, bands and saddle relaxed again in LDA, in our DFT code, with steps from PET-MAD (96 atoms): 1,280 s on 8 vCPUs (AMD EPYC).", "tighter LDA relaxations of the phases in our DFT code (96 atoms): 183 s on 8 vCPUs (Intel Xeon).", "LDA single points in our DFT code, with a search for lower electronic states (96 atoms): 44 s on 16 vCPUs (AMD EPYC).", "HSE06 single points in our DFT code, with a search for lower electronic states (96 atoms): 61 s on one H200.", "r²SCAN+rVV10 single points in our DFT code, with a search for lower electronic states and Berry phases (96 atoms): 1,140 s on 8 vCPUs (AMD EPYC).", "r²SCAN single points in our DFT code, with a search for lower electronic states and Berry phases (96 atoms): 641 s on 16 vCPUs (AMD EPYC).", "PBEsol single points in our DFT code, with a search for lower electronic states and Berry phases (96 atoms): 237 s on 16 vCPUs (AMD EPYC).", "LDA single points in our DFT code, with a search for lower electronic states and Berry phases (96 atoms): 211 s on 16 vCPUs (AMD EPYC).", "r²SCAN+rVV10 single points in our DFT code, with a search for lower electronic states, 2 runs (96 atoms): 122 to 123 s each on 8 vCPUs (AMD EPYC).", "one route's r²SCAN+rVV10 relaxations and elastic bands in our DFT code, with starts and steps from PET-MAD (96 atoms): 925 s on 8 vCPUs (Intel Xeon).", "r²SCAN+rVV10 single points in our DFT code, with a search for lower electronic states (96 atoms): 224 s on 16 vCPUs (Intel Xeon).", "HSE06 single points in our DFT code, with a search for lower electronic states (96 atoms): 74 s on one H100."]}